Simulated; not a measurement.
{"formula": "BaRhSnGe", "space_group": "P4/nmm", "property": "Bader charges", "method": {"name": "r²SCAN, with Bader's analysis of the density", "program": "our DFT code", "known_error": "In our tests on over 100 crystals, our DFT code's and VASP's mean charges of an element differed by 0.01 e in the median, and by about 0.3 e at most, in perchlorates, where our DFT code's match a calculation with all the electrons."}, "notes": ["A Bader charge is not an oxidation state: in a salt it's usually smaller, and in an alloy it also counts how the atoms share the space.", "Our own script averages the atoms' charges, and gives any maximum of the density on a bond between two like atoms of a non-metal or metalloid to those atoms.", "Electrons between the atoms, as in an electride, count as an atom's unless the density has a maximum there.", "The values leave out spin–orbit coupling."], "structure": {"origin_choice": 2, "cell": {"a": 4.218, "c": 12.196}, "sites": [["Ba", "2c", 0.25, 0.25, 0.2431], ["Rh", "2a", 0.75, 0.25, 0], ["Sn", "2b", 0.75, 0.25, 0.5], ["Ge", "2c", 0.25, 0.25, 0.8981]], "relaxed_in": "r²SCAN", "starting_structure": "a calculated one from the Alexandria database"}, "values": {"mean_charges_e": {"Ba": 1.26, "Rh": -0.57, "Sn": -0.47, "Ge": -0.22}, "mean_basin_volumes_Å3": {"Ba": 29.2, "Rh": 19.9, "Sn": 35.9, "Ge": 23.5}}, "ground_state": {"method": "r²SCAN", "program": "our DFT code", "energy_above_hull_meV_per_atom": 104, "magnetic_order": "none"}, "run_times": {"this_property": ["Our DFT code, r²SCAN single point with Bader charges (8 atoms, 392 k-points): 42 s on 4 vCPUs (Intel Xeon)."]}}